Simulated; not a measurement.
{"defect": "a dangling bond on Si, backed by three Si", "passivant": "B in place of the Si", "place": "0.7 Å into the Si from interface 2, the lower (001) face of Si under HfO₂", "stack": "HfO₂ on Si(001)", "series": ["one dangling bond's passivants (at H124, a dangling bond on Si, backed by three Si) in a stack of HfO₂ on Si(001), by the passivant", "B in place of the Si on the dangling bonds in a stack of HfO₂ on Si(001)"], "model": "The clean cell has 237 atoms and is 10.9 × 10.9 Å in the plane. It repeats 17 Å of Si and 14 Å of amorphous HfO₂, with no vacuum. The cell is a periodic stack of 17 Å of Si(001), at its own r²SCAN lattice in the plane, and 14 Å of amorphous HfO₂, of about 10.0 g/cm³. The channel's two faces have 24 Si–O and 4 Si–H bonds, and 2 Si–Si between their own atoms. The film has just enough oxygen to close every shell. The learned potentials NEP89 and PET-MAD melted the film and cooled it over about 160 ps, with restraints that kept the faces' chosen bonds, the layers and a small dipole, and kept it from crystallising. It was chosen from several such quenches for a clean gap and a weak field in the channel, in r²SCAN. r²SCAN made and undid 24 defects in it, to let it settle, and relaxed its atoms and its period. A real interface has many local structures, and this is only one model.", "method": "Plane-wave PAW DFT in our DFT code, with waves that fade out about a cutoff of 510 eV and end at 561, the one k-point (¼, ¼, ¼) and 0.01 eV of Gaussian smearing. The meta-GGA r²SCAN and the screened hybrid HSE06 each relaxed all the atoms, at a fixed lattice. The learned potential PET-MAD, which knows no charge, relaxed 9 starts of the bare defect and 16 with the passivant, and proposed their forms. Rough neutral single points, and then the relaxed states' orbitals, suggested which charges could be stable with the Fermi level between about -1.6 and 2.7 eV on HSE06's scale below. No charge past ±4 was tried, nor past ±2 in a cell that differs from the clean one only by an O atom or an added H. r²SCAN relaxed the likeliest forms, and any that were built by rule, with the charge +1, 0 or −1 when bare and +2, +1, 0, −1 or −2 with the passivant. HSE06 relaxed the lowest of them, and further starts. Each charge's lowest state was then solved again with a free spin and a search for lower electronic states. A charge counts only if it stays at the defect, and its periodic images are removed by this study's own solution of Komsa and Pasquarello's model for layered dielectrics. The single points are only of the charges that HSE06 holds. So small a cell can't show a shallow level. A layer's band edges are calculated apart, in the same functional on a k-mesh, and lined up by the potential at its inner atoms. They are the bulk material's, and lack a thin layer's confinement, though a monolayer's are those of the lone sheet. A crystal's have r²SCAN's shift from spin–orbit coupling, which nothing else has, and a glass's lie in the tails of its bands. No energy has vibrations or temperature.", "known_errors": "Against 10 measured activation energies of H₂'s reaction with dangling bonds and of the H's loss, with zero-point terms, HSE06 was 0.35 eV off on average (16% of their size). That missed our marks, but beat predicting no change between like cases. The others' mean misses were: HISS 0.36 eV (17%), r²SCAN 0.39 eV (18%). At the Si and Ge of a channel, its barriers counted from H₂ in the gas were on average 0.33 eV too low (21%), and its energies to free an H atom 0.48 eV too high (18%). Some of the measured barriers count from H₂ dissolved in the oxide, which could move that first error by 0.1 eV (6%) either way. Those are all in Si, SiGe, SiC or SiO₂, and no other material's, passivant's or step's energy was checked. r²SCAN's anharmonic X–H stretches were on average 2.6% from 12 measured ones, some of them on free surfaces. That failed our check, as it did no better between like cases than predicting no change. Against 10 measured levels of dangling bonds at Si and SiC under SiO₂, HSE06 was 0.58 eV off on average (28% of the gap). That failed our check, as it did no better between like cases than predicting no change. On Si its +1/0 levels were on average 0.31 eV too low (28%), and its 0/−1 levels 0.13 eV too high (12%). On SiC those of a C adatom over a second-layer C, which may not be the measured centre, were 2.01 eV too high (62%). Against 46 measured levels of main-group defects in bulk crystals, placed in the middle of such stacks' channels, HSE06 gave a value for 43, and was 0.13 eV off on average (7% of the gap). That missed our marks, but beat predicting no change between like cases. Against 24 measured levels of transition metals placed likewise, HSE06 was 0.18 eV off on average (13% of the gap). That passed our check. Against 9 measured levels in insulators, which are less surely assigned, HSE06 gave a value for 7, and was 0.54 eV off on average (8% of the insulator's calculated gap), mostly too low. That missed our marks, but beat predicting no change between like cases. Against 36 measured valence offsets at insulators, HSE06 was 0.73 eV off on average (36% of their size), mostly too low. That missed our marks, but beat predicting no change between like cases. HSE06's isotropic hyperfine couplings were a median of 22% from 9 measured ones. That missed our marks, but beat predicting no change between like cases. This stack's HSE06 barrier for holes from Si into amorphous HfO₂, as a mean over its interfaces, is 0.20 eV (8%) under the median of 6 laboratories' measurements, which span 0.6 eV. This stack's HSE06 barrier for electrons from the valence edge of Si into amorphous HfO₂, as a mean over its interfaces, is 0.07 eV (2%) under one laboratory's measurement. A 4×4 k-mesh moved r²SCAN's formation energies of seven defects by up to 0.03 eV (about 1%) in a stack on Si that is 12 Å wide, and a Si vacancy's by 0.18 eV (about 5%) in one of 11 Å. The search for forms had one round unless the method says two, and it can miss a lower one, above all in a glass. After one round, a harder search put some charge over 0.1 eV lower in r²SCAN in 18 of 70 random defects, by 0.55 eV on average (19% of those formation energies) and up to 1.3. After two, a third round did so in 8 of 50 others, by 0.47 eV on average (23% of those formation energies) and up to 1.0. A state with fewer than two unpaired electrons had our DFT code's light search for lower electronic states, and its standard one lowered none of 180 such states. In 139 defects, VASP's r²SCAN levels on the same structures differed by 0.02 eV on average (0.8% of the first layer's HSE06 gap). In 73 cases drawn at random, a wider search from another seed found a passivated form over 0.1 eV lower in r²SCAN for 21, by up to 3.44 eV (74% of its binding energy). In 69 cases, VASP's r²SCAN binding energy on the same structures differed by 0.03 eV on average (0.5%).", "notes": ["At a level outside the gap of Si, one of the two charges would in time give its carrier to those bands. It stays at the defect here, since this thin cell's gap is wider or its own atoms hold it."], "conventions": "Edges, levels and orbitals count from each functional's own valence edge of Si, where that layer comes nearest to the bare defect. A built-in field makes that edge vary with depth, which moves any energy that changes the charge. A binding energy is what it takes to remove the passivant, and a reaction energy is negative where passivation gives energy off. A solid element has its r²SCAN structure, a dense k-mesh, and no spin unless it's Cr, Mn, Fe, Co or Ni. An energy at an edge or at mid-gap has the Fermi level there in Si, and each defect in its lowest held charge. Atoms keep their numbers in the clean stack, added ones follow those, and z runs across the layers. Each near atom is at its periodic image nearest the defect, so a bond may cross the cell's edge. An IAO charge is an atom's charge in our DFT code's intrinsic atomic orbitals.", "band_edges_eV": {"HSE06": {"Si": {"valence": 0.0, "conduction": 1.13}, "amorphous HfO₂": {"valence": -2.86, "conduction": 2.69}}, "HISS": {"Si": {"valence": 0.0, "conduction": 1.41}, "amorphous HfO₂": {"valence": -3.22, "conduction": 3.13}}, "TASK": {"Si": {"valence": 0.0, "conduction": 1.0}, "amorphous HfO₂": {"valence": -2.6, "conduction": 2.71}}, "r²SCAN": {"Si": {"valence": 0.0, "conduction": 0.76}, "amorphous HfO₂": {"valence": -2.33, "conduction": 2.11}}, "G₀W₀ from HSE06, in the bulk crystal, on HSE06's scale, with no like correction to the defect's levels": {"known_error": "G₀W₀'s edges aren't shown to be better than the hybrids'. It has no vertex terms or vibrations, its gap of Si is 1.41 eV, or 26% over the 1.12 measured at room temperature, and a start from r²SCAN made seven crystals' gaps 6 to 15% narrower.", "Si": {"valence": -0.55, "conduction": 0.86}}}, "reaction_energy_at_mid-gap_eV": {"exchanging atoms with α-rhombohedral B and Si": {"HSE06": 1.1, "HISS": 1.06, "r²SCAN": 1.14}}, "effect on the gap of Si": {"bare, it has a deep level in the gap; with the passivant, it has a deep level in the gap": ["HSE06", "HISS"], "bare, it has the charge −1 across the gap, as a fixed charge or an ionised acceptor; with the passivant, it has a deep level in the gap": ["TASK", "r²SCAN"]}, "lowest_held_charges_as_the_Fermi_level_rises_through_that_gap": {"bare": {"HSE06": ["0", "−1"], "HISS": ["+1", "0", "−1"], "TASK": ["−1"], "r²SCAN": ["−1"]}, "passivated": {"HSE06": ["0", "−1"], "HISS": ["0", "−1"], "TASK": ["0", "−1"], "r²SCAN": ["0", "−1"]}}, "charge_transition_levels_eV": {"bare": {"+1/0": {"HSE06": -0.11, "HISS": 0.03, "TASK": -0.63, "r²SCAN": -0.42}, "0/−1": {"HSE06": 0.05, "HISS": 0.3, "TASK": -0.27, "r²SCAN": -0.15}}, "passivated": {"0/−1": {"HSE06": 0.82, "HISS": 1.07, "TASK": 0.57, "r²SCAN": 0.51}, "−1/−2": {"HSE06": 1.35, "HISS": 1.74, "TASK": 1.06, "r²SCAN": 1.11}}}, "agreement_of_the_functionals": {"all_give_the_reaction_with_the_elements_one_sign": true}, "bare_at_mid-gap_in_HSE06": [{"charge": "−1", "net_spin_moment_mu_B": 0, "atoms": [{"atom": "Si6", "bonds_angstrom": {"Si13": 2.354, "Si7": 2.422, "Si14": 2.428, "Hf169": 3.15}, "bond_angles_degrees": [94.8, 96.6, 100.1, 100.3, 104.0, 154.0], "iao_charge": -0.39, "iao_charge_in_the_clean_stack": 0.05}], "new_bonds_angstrom": {"Si6–Hf169": 3.15}, "largest_move_of_a_host_atom_angstrom": {"within 5 Å": 0.42, "beyond": 0.15}, "localised_orbitals": [{"eV": -0.51, "spin": "both", "filling": 1.0, "share_on_the_near_atoms": 0.55, "largest_shares": {"Si6": 0.22, "Si7": 0.06, "Si13": 0.05, "Si21": 0.04}}], "included_correction_for_periodic_images_eV": 0.03}], "passivated_in_HSE06": [{"charge": "0", "net_spin_moment_mu_B": 0, "atoms": [{"atom": "B238", "bonds_angstrom": {"Si13": 2.012, "Si14": 2.017, "Si7": 2.091}, "bond_angles_degrees": [114.9, 118.0, 123.1], "iao_charge": -0.49}], "new_bonds_angstrom": {"Si7–B238": 2.09, "Si13–B238": 2.01, "Si14–B238": 2.02}, "largest_move_of_a_host_atom_angstrom": {"within 5 Å": 0.49, "beyond": 0.15}, "localised_orbitals": [{"eV": 1.13, "spin": "both", "filling": 0.0, "share_on_the_near_atoms": 0.69, "largest_shares": {"B238": 0.33}}], "included_correction_for_periodic_images_eV": -0.01, "near_atoms_angstrom": {"B238": [0.0, 0.0, 0.0], "Si13": [-0.71, -1.82, 0.48], "Si14": [1.79, 0.68, 0.63], "Si7": [-1.37, 1.49, -0.52], "Si21": [-2.13, -0.6, 1.96], "O125": [-1.34, 1.68, -2.13], "Si24": [0.65, 2.22, 2.0], "Si29": [-0.76, 0.81, 3.27], "Si10": [-3.39, 0.81, 0.58], "Si15": [-0.71, 3.48, 0.55], "Si22": [0.65, -3.28, 1.77], "Si17": [3.32, -0.68, 1.82], "Si3": [3.41, 1.85, -0.65], "Si5": [-1.97, -3.39, -0.87], "O121": [2.75, 2.31, -2.05], "Si30": [1.98, -1.99, 3.23], "Hf169": [-1.41, -1.64, -3.73]}}, {"charge": "−1", "net_spin_moment_mu_B": 1, "atoms": [{"atom": "B238", "bonds_angstrom": {"Si13": 2.011, "Si14": 2.033, "Si7": 2.049}, "bond_angles_degrees": [111.4, 116.5, 118.9], "iao_charge": -0.77}], "new_bonds_angstrom": {"Si7–B238": 2.05, "Si13–B238": 2.01, "Si14–B238": 2.03}, "largest_move_of_a_host_atom_angstrom": {"within 5 Å": 0.28, "beyond": 0.14}, "hirshfeld_spins": {"B238": 0.41, "Hf169": 0.07, "Si7": 0.07, "Si13": 0.07}, "hyperfine_couplings_MHz": [{"atom": "B238", "isotope": "B-11", "isotropic": 51.3, "principal_values": [25.2, 25.7, 103.1]}, {"atom": "Si21", "isotope": "Si-29", "isotropic": -64.5, "principal_values": [-70.1, -63.2, -60.3]}, {"atom": "Hf169", "isotope": "Hf-177", "isotropic": 38.1, "principal_values": [35.1, 35.2, 44.0]}, {"atom": "Si14", "isotope": "Si-29", "isotropic": 35.9, "principal_values": [33.9, 35.5, 38.1]}], "localised_orbitals": [{"eV": 0.5, "spin": "up", "filling": 1.0, "share_on_the_near_atoms": 0.75, "largest_shares": {"B238": 0.38}}], "included_correction_for_periodic_images_eV": 0.04}, {"charge": "−2", "net_spin_moment_mu_B": 0, "atoms": [{"atom": "B238", "bonds_angstrom": {"Si13": 2.015, "Si7": 2.044, "Si14": 2.099}, "bond_angles_degrees": [102.8, 107.9, 112.5], "iao_charge": -1.01}], "new_bonds_angstrom": {"Si7–B238": 2.04, "Si13–B238": 2.01, "Si14–B238": 2.1, "Hf179–O181": 2.53}, "largest_move_of_a_host_atom_angstrom": {"within 5 Å": 0.53, "beyond": 0.23}, "localised_orbitals": [{"eV": 0.78, "spin": "both", "filling": 1.0, "share_on_the_near_atoms": 0.78, "largest_shares": {"B238": 0.37, "Hf169": 0.09}}], "included_correction_for_periodic_images_eV": 0.14}], "charges_tried_and_not_held_with_the_passivant": {"r²SCAN": {"+2": "a hole lay in the stack's own filled states, wholly or in part", "+1": "a hole lay in the stack's own filled states, wholly or in part"}}, "run_times": ["r²SCAN relaxation in our DFT code, 9 runs (236 to 237 atoms): 109 to 339 s each on 16 vCPUs (AMD EPYC).", "search of the defect's forms with the learned potential PET-MAD, 2 runs (236 atoms): 144 to 213 s each on 16 vCPUs (AMD EPYC, Intel Xeon).", "r²SCAN single point with a search for lower states in our DFT code, 4 runs (236 to 237 atoms): 208 to 522 s each on 16 vCPUs (AMD EPYC).", "r²SCAN rough single points on the proposed forms in our DFT code, 3 runs (236 atoms): 60 to 133 s each on 16 vCPUs (AMD EPYC).", "HSE06 relaxation in our DFT code (237 atoms): 712 s on 16 vCPUs (AMD EPYC).", "HSE06 single point with a search for lower states in our DFT code, 4 runs (236 to 237 atoms): 941 to 1,194 s each on 32 vCPUs (AMD EPYC).", "HSE06 relaxation in our DFT code, 2 runs (236 atoms): 27 to 39 s each on one H200.", "HSE06 relaxation in our DFT code, 4 runs (236 atoms): 21 to 34 s each on one H100.", "HISS single point with a search for lower states in our DFT code, 2 runs (236 atoms): 73 to 99 s each on one H200.", "HISS single point with a search for lower states in our DFT code (237 atoms): 1,365 s on 32 vCPUs (AMD EPYC).", "HISS single point with a search for lower states in our DFT code, 4 runs (236 atoms): 70 to 89 s each on one H100.", "TASK single point with a search for lower states in our DFT code, 4 runs (236 to 237 atoms): 240 to 563 s each on 16 vCPUs (AMD EPYC).", "r²SCAN relaxation in our DFT code, 14 runs (236 to 237 atoms): 13 to 28 s each on one H100.", "r²SCAN single point with a search for lower states in our DFT code, 3 runs (236 atoms): 16 to 31 s each on one H100.", "HSE06 single point with a search for lower states in our DFT code, 3 runs (236 atoms): 58 to 64 s each on one H100.", "TASK single point with a search for lower states in our DFT code, 3 runs (236 atoms): 17 to 31 s each on one H100."]}